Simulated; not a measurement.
{"formula": "NH4HCO2", "space_group": "Pc", "property": "orbital make-up of the electronic states", "method": {"name": "r²SCAN+rVV10, with Löwdin's projections of the states", "program": "our DFT code", "known_error": "In our tests on 61 crystals, our DFT code and VASP agreed within 0.05 eV on a centre and 1 point on a share nine times in ten, but another choice of orbitals often changes a share by 10 to 60% of itself, and typically moves a centre by 0.1 eV, or by 0.3 for an early metal's d and 0.7 for a metal's p."}, "notes": ["Our DFT code projects the states on free atoms' orbitals, made orthogonal by Löwdin's method, and our own script averages over energy, so counts and shares are approximate.", "A shell's centre is the mean energy of the middle 80% of its filled states, over all its element's atoms, and its marks are the means around their 10% and 90% points. Its count includes its share of the bonds, so a formally empty shell has one too.", "What a shell has below the lowest energy that is counted, as in the 2s bands of N, O and F, is left out, so its count can be short.", "Energies are from the valence-band top, and states are counted down to −12 eV. A shell may have gaps between its marks, so its centre is a mean and needn't be a level. Weight in a distant band can pull a mark far out, and the centre too.", "The shares of the highest filled and the lowest empty state are means over any states that are degenerate with them. Those within 0.3 eV can differ, since a flatter band nearby can outweigh that state.", "The rest of the states lies in shells that aren't named, such as most elements' outer s, or in no orbital, as between the atoms.", "The remaining notes are on the crystal's structure and ground state.", "In a crystal of molecules, the gap in r²SCAN+rVV10 was typically 35 to 45% narrower than by G₀W₀ in our tests."], "values": {"filled_shells": {"C 2p": {"electrons_per_atom": 2.0, "centre_eV": -5.46, "lower_mark_eV": -8.6, "upper_mark_eV": -3.9}, "H 1s": {"electrons_per_atom": 0.5, "centre_eV": -6.56, "lower_mark_eV": -8.5, "upper_mark_eV": -1.7}, "O 2p": {"electrons_per_atom": 4.7, "centre_eV": -2.47, "lower_mark_eV": -6.7, "upper_mark_eV": -0.3}, "N 2p": {"electrons_per_atom": 4.3, "centre_eV": -6.54, "lower_mark_eV": -7.4, "upper_mark_eV": -3.8}}, "shares_within_0.3_eV_of_the_valence_band_top_percent": {"O 2p": 79, "H 1s": 11, "N 2p": 5, "C 2p": 2, "the rest": 3}, "shares_within_0.3_eV_of_the_conduction_band_bottom_percent": {"C 2p": 48, "O 2p": 32, "H 1s": 3, "the rest": 16}, "shares_of_the_highest_filled_state_percent": {"O 2p": 78, "H 1s": 12, "N 2p": 5, "C 2p": 2, "the rest": 3}, "shares_of_the_lowest_empty_state_percent": {"C 2p": 47, "O 2p": 32, "H 1s": 3, "the rest": 18}}, "structure": {"cell": {"a": 3.577, "b": 4.654, "c": 9.025, "beta": 89.22}, "sites": [["C", "2a", 0, 0.1224, 0], ["H", "2a", 0.0095, 0.06, 0.4209], ["H", "2a", 0.3196, 0.4042, 0.2006], ["H", "2a", 0.334, 0.237, 0.6708], ["H", "2a", 0.6471, 0.3917, 0.7875], ["H", "2a", 0.6713, 0.4607, 0.603], ["O", "2a", 0.0797, 0.0719, 0.1328], ["O", "2a", 0.9093, 0.3646, 0.9499], ["N", "2a", 0.493, 0.4194, 0.6919]], "relaxed_in": "r²SCAN+rVV10", "starting_structure": "a calculated one from the Materials Project"}, "ground_state": {"method": "r²SCAN+rVV10", "program": "our DFT code", "energy_above_hull_meV_per_atom": 56, "magnetic_order": "none"}, "run_times": {"this_property": ["Our DFT code, r²SCAN+rVV10 single point with density of states (18 atoms, 126 k-points, 1,152-point k-mesh for the density of states): 27 s on 16 vCPUs (AMD EPYC)."]}}